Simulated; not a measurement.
{"formula": "V3NiC", "space_group": "P2_1/m", "property": "Bader charges", "method": {"name": "r²SCAN, with Bader's analysis of the density", "program": "our DFT code", "known_error": "In our tests on over 100 crystals, our DFT code's and VASP's mean charges of an element differed by 0.01 e in the median, and by about 0.3 e at most, in perchlorates, where our DFT code's match a calculation with all the electrons."}, "notes": ["Sites are numbered by element in the order of the structure's list, and are given only where an element's atoms differ by 0.05 e or more.", "A Bader charge is not an oxidation state: in a salt it's usually smaller, and in an alloy it also counts how the atoms share the space.", "Our own script averages the atoms' charges, and gives any maximum of the density on a bond between two like atoms of a non-metal or metalloid to those atoms.", "Electrons between the atoms, as in an electride, count as an atom's unless the density has a maximum there."], "caution": "The crystal's structure or ground state is in some doubt; see the notes after the results.", "values": {"mean_charges_e": {"V": 0.92, "Ni": -0.89, "C": -1.87}, "charges_of_unlike_sites_e": {"V1": 0.66, "V2": 0.94, "V3": 1.16}, "mean_basin_volumes_Å3": {"V": 10.6, "Ni": 14.4, "C": 10.5}}, "structure": {"cell": {"a": 5.452, "b": 2.874, "c": 7.721, "beta": 110.66}, "sites": [["V", "2e", 0.1038, 0.25, 0.418], ["V", "2e", 0.3099, 0.25, 0.8409], ["V", "2e", 0.8173, 0.25, 0.8639], ["Ni", "2e", 0.5488, 0.25, 0.3832], ["C", "2e", 0.9334, 0.25, 0.1406]], "relaxed_in": "r²SCAN", "starting_structure": "a calculated one from the Alexandria database"}, "ground_state": {"method": "r²SCAN", "program": "our DFT code", "energy_above_hull_meV_per_atom": 118, "magnetic_order": "ferromagnetic", "kind_of_order_is_decided_in_this_method": false}, "notes_on_the_results": {"notes": ["The remaining notes are on the crystal's structure and ground state.", "The magnetic order is undecided, since the lowest states are too close to rank with confidence. DFT often gives a metal weak moments that the real one lacks, so this one's may not be real."]}, "run_times": {"this_property": ["Our DFT code, r²SCAN single point with Bader charges (10 atoms, 770 k-points, spin-polarised): 65 s on 16 vCPUs (AMD EPYC)."]}}